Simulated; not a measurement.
{"formula": "Fe2Al9Si4O24", "space_group": "C2/m", "property": "magnetic ground state among collinear orders", "method": {"name": "r²SCAN+U (U = 2.5 eV on Fe)", "program": "dft", "known_error": "On oxides and halides with a U in our tests, it told rightly whether a magnet has a net moment or is an antiferromagnet in 158 of 184, missed measured ordered moments by 0.3 μB on average, and gave an order to 10 of 11 that really have none. Its competing phases and elements may have used any of our builds. Put on one zero, their energies agreed within 0.13 meV per atom in nine of ten, but about one magnetic run in fifty ended in another state."}, "notes": ["The moments are spins alone, and a site's is that within a sphere whose radius is about 0.4 of its atom's shortest bond.", "A label such as O1 counts that element's sites, in the structure's order.", "In our tests on oxides, the gap in r²SCAN with a U missed measured ones by 0.5 eV on average, and was about as often too wide as too narrow."], "caution": "Some of these results are doubtful; see the notes after them.", "structure": {"cell": {"a": 7.791, "b": 16.629, "c": 5.648, "beta": 90.62}, "sites": [["Fe", "4i", 0.3839, 0, 0.2557], ["Al", "2a", 0, 0, 0], ["Al", "4g", 0, 0.3238, 0], ["Al", "4h", 0, 0.3233, 0.5], ["Al", "8j", 0.2394, 0.087, 0.7369], ["Si", "8j", 0.133, 0.1646, 0.2429], ["O", "4i", 0.2333, 0, 0.9664], ["O", "4i", 0.2629, 0, 0.537], ["O", "8j", 0.0004, 0.088, 0.768], ["O", "8j", 0.0214, 0.2485, 0.25], ["O", "8j", 0.0213, 0.3986, 0.2482], ["O", "8j", 0.2439, 0.3384, 0.9887], ["O", "8j", 0.2465, 0.339, 0.5183]], "relaxed_in": "r²SCAN+U (U = 2.5 eV on Fe)", "starting_structure": "a calculated one from the Alexandria database"}, "values": {"magnetic_order": "antiferromagnetic", "kind_of_order_is_decided_in_this_method": true, "net_moment_μB_per_formula_unit": 0.0, "site_moments_μB": {"Fe": [3.54, -3.54], "O1": [0.05, -0.05], "O2": [0.16, -0.16], "O5": [0.05, -0.05]}, "list_of_orders": [{"order": "the ground state's order (spins opposed in none of the Fe–Fe pairs at 3.28 Å, all at 3.42 Å, half at 6.61 Å and none at 9.01 Å)", "energy_meV_per_magnetic_atom": -6.8}, {"order": "spins opposed in none of the Fe–Fe pairs at 3.28 Å, all at 3.42 Å, half at 6.61 Å and all at 9.01 Å", "energy_meV_per_magnetic_atom": -6.8}, {"order": "spins opposed in none of the Fe–Fe pairs at 3.28 Å, all at 3.42 Å, half at 6.61 Å and half at 9.01 Å", "energy_meV_per_magnetic_atom": -6.8}, {"order": "parallel spins", "energy_meV_per_magnetic_atom": 0}, {"order": "spins opposed in all of the Fe–Fe pairs at 3.28 Å, all at 3.42 Å, all at 6.61 Å and all at 9.01 Å", "energy_meV_per_magnetic_atom": 36}]}, "ground_state": {"method": "r²SCAN+U", "program": "dft", "energy_above_hull_meV_per_atom": 13}, "notes_on_the_results": {"notes": ["By their coarse meshes of k-points, the list's energies can be several meV off.", "Spins are parallel out to 3.28 Å, and opposed in all of the Fe–Fe pairs at 3.42 Å. The spins form (001) layers 2.9 Å apart, two up and two down.", "This is the lowest state found from 13 collinear starts. The list's distances and energies, per Fe, are from rougher runs with fewer k-points, on the structure relaxed from parallel spins. With the full k-points, and relaxed only where that promised a gain, this state lies 6.8 meV per Fe below parallel spins. Relaxing this order promised next to no gain, so its structure is the one to which the parallel start relaxed. The list leaves out further states, from 0.0 up.", "The electrons with a U may settle in several states, and this is the lowest that a search found in this cell."]}}